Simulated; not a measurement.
{"formula": "YCuO2", "space_group": "P6_3/mmc", "property": "quasiparticle band gap", "method": {"name": "G₀W₀ from r²SCAN with the DFT code's correction for the incomplete basis, without phonons or spin–orbit coupling, but for the values that name the coupling", "program": "The DFT code, with the basis correction from", "known_error": "In our tests on 40 compounds of Cu, G₀W₀ from r²SCAN with the basis correction and the self-energy's diagonal alone missed 26 measured band gaps by 0.3 eV on average (by 14% in the median) and by 0.8 at worst, and was too wide in 6 and too narrow in 20. It lay from 0.19 eV below to 0.78 eV above the 14 measured optical gaps, which excitons can lower, and differed from them by 7% in the median. Spin–orbit coupling was included in those tests."}, "notes": ["For the gap with spin–orbit coupling, each band edge is moved as the coupling moves it in r²SCAN.", "Excitons absorb light below this gap: by some tens of meV in a covalent semiconductor, by up to several tenths of an eV in an oxide, and by 1 to 4 eV where molecular ions or separate groups, such as NO₂⁻ or VO₄³⁻, hold them.", "The remaining notes are on the crystal's structure and ground state.", "r²SCAN binds monovalent Cu in oxides too weakly against divalent Cu and the metal, by about 0.1 eV for each Cu atom in our test against measurement. So it makes Cu₂O unstable against CuO and Cu, though the real one is stable."], "structure": {"cell": {"a": 3.533, "c": 11.329}, "sites": [["Y", "2a", 0, 0, 0], ["Cu", "2c", "1/3", "2/3", 0.25], ["O", "4f", "1/3", "2/3", 0.0904]], "relaxed_in": "r²SCAN", "starting_structure": "a calculated one from the Materials Project"}, "values": {"band_gap_eV": 4.23, "gap_type": "indirect", "valence_top_at": "H", "conduction_bottom_at": "M", "least_direct_gap_eV": 4.36, "least_direct_gap_at": "M", "numerical_error_eV": 0.25, "quasiparticle_weight_at_valence_top": 0.69, "quasiparticle_weight_at_conduction_bottom": 0.8, "gap_between_the_same_states_in_r²SCAN_eV": 2.96, "gap_between_the_same_states_with_bare_exchange_eV": 12.2, "band_gap_with_spin_orbit_eV": 4.2, "least_direct_gap_with_spin_orbit_eV": 4.32}, "measured": ["Measured on CuYO2 (phase not stated): optical gap 3.5 eV."], "ground_state": {"method": "r²SCAN", "program": "dft", "energy_above_hull_meV_per_atom": 20, "band_gap_eV": 2.96, "magnetic_order": "none"}, "notes_on_the_results": {"notes": ["On 72 k-points, with the screening and the empty bands cut off at 100 eV, G₀W₀'s gap is an unconverged 3.65 eV between the final edge states. Extrapolating the mesh, from 32 and 72 points, changes that by −0.02 eV. The DFT code's own correction for the incomplete basis, taken from two further runs on that finer mesh, one without it and one with it and with the program's own choice of bands and screening cutoff, changes it by +0.60 eV. The numerical error is about ±0.25 eV, mostly from the basis. The basis's share of that error isn't measured for this crystal, but is taken as 40% of the correction, and at least 0.25 eV.", "The compact d levels of Cu converge very slowly with the basis in GW, so where they form a band edge, the gap rests on the DFT code's correction for that basis, and may be off by a few tenths of an eV.", "As is usual, this G₀W₀ takes only the self-energy's diagonal, and linearises the quasiparticle equation. The weights Z are from the runs without the basis correction.", "The DFT code gives the quasiparticle levels and their correction for the basis, and our own scripts extrapolate them in k-points and interpolate them onto a denser mesh of k-points."]}, "run_times": {"this_property": ["G₀W₀@r²SCAN quasiparticle energies with their ground state, 2 runs (8 atoms, 320 bands, 100 eV screening cutoff): 25 s (32 k-points) and 53 s (72 k-points) on 4 vCPUs (Intel Xeon).", "r²SCAN single point with band energies (8 atoms, 98 k-points, bands at 10 k-points): 6 s on 4 vCPUs (Intel Xeon).", "G₀W₀@r²SCAN quasiparticle energies without the basis correction, with their ground state (8 atoms, 72 k-points, 320 bands, 100 eV screening cutoff): 1.7 min on 4 vCPUs (Intel Xeon).", "G₀W₀@r²SCAN quasiparticle energies with the basis correction, with their ground state (8 atoms, 72 k-points, 234 bands, 100 eV screening cutoff): 1.7 min on 4 vCPUs (Intel Xeon).", "r²SCAN+SOC single point with band energies (8 atoms, 98 k-points, with a search for the band edges over many further k-points): 11 s on 16 vCPUs (AMD EPYC).", "Together these used 22 vCPU-minutes."]}}